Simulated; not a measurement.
{"formula": "BaZrO3", "space_group": "R-3c", "property": "point defect", "of": {"defect": "Zr on Ba's site"}, "method": {"name": "HSE06 supercell at one k-point, with the atoms held where r²SCAN left them after a search in PBEsol, and corrected for its size", "program": "VASP 6.6.1, with our DFT code for the band gap and the permittivities, and pydefect 0.10.1 for the correction"}, "notes": ["Charges from +2 to −2 were calculated, in a supercell of 60 atoms whose images lie 10.3 Å apart. There, at one mean-value k-point, away from Γ, VASP relaxed 18 defect structures with PBEsol, and then, with r²SCAN, the best at each charge that the defect held. A relaxation stops, often at its first step in the second functional, once it is predicted to gain under 4 meV more in the first or 8 meV in the second, and that gain is counted. One that runs out of steps may have up to 50 meV left. The size correction (after Kumagai and Oba) uses a static permittivity of 53 to 54 by axis.", "Where Zr has a partly filled d or f shell, its levels are less sure, since its structures and spins come from semilocal functionals, and a hybrid too can misplace such a shell.", "Each charge's spin was chosen at a k-point that splits degenerate levels, and in PBEsol unless another came close there, so a higher one may be the true one. Only the nearest neighbours are listed, so longer bonds may be left out.", "The remaining notes are on the crystal's structure and ground state.", "The gap in r²SCAN is typically 20 to 30% too narrow, by our tests."], "caution": "Some of these results are doubtful; see the notes after them.", "structure": {"cell": {"a": 5.947, "c": 14.564}, "sites": [["Ba", "6a", 0, 0, 0.25], ["Zr", "6b", 0, 0, 0], ["O", "18e", 0.4921, 0, 0.25]], "relaxed_in": "r²SCAN", "starting_structure": "a calculated one from the Open Quantum Materials Database"}, "values": {"host_band_gap_eV": 4.7, "stable_charges": [2, 1, 0], "further_charges_may_be_stable": true, "transition_levels": [{"charges": "+2/+1", "above_valence_band_eV": 4.01, "below_conduction_band_eV": 0.69}, {"charges": "+1/0", "above_valence_band_eV": null, "below_conduction_band_eV": null}]}, "ground_state": {"method": "r²SCAN", "program": "our DFT code", "energy_above_hull_meV_per_atom": 0, "magnetic_order": "none"}, "notes_on_the_results": {"notes": ["VASP then ran HSE06 on six of the defect's structures and on the perfect cell, with the atoms held. Those are the states that were stable in r²SCAN or might become so, with any other spin that lay lowest in PBEsol but that neither of the two could hold, and the hybrid hasn't tested any other charge. The valence-band top is the perfect cell's highest level, moved by r²SCAN's step from its k-point to the true top, and the gap of 4.7 eV is HSE06's by our DFT code.", "A carrier that is widely spread in r²SCAN isn't shown to be localised in the hybrid. In so small a cell its exchange with itself and the size correction then make its level too deep, so that isn't settled.", "A charge of −1 isn't counted, since its last carriers may belong to the host, and stay near the defect only in so small a cell. But it may be a real state of the defect.", "As the Fermi level rises through the gap, the defect's charge seems to go from +2 to +1, then 0, then −1. (+2/+1) lies 4.01 eV above the valence-band top and 0.69 eV below the conduction-band bottom. (+1/0) isn't settled, and came out 4.56 eV above the valence-band top and 0.15 eV below the conduction-band bottom. (0/−1) isn't settled, and came out 4.67 eV above the valence-band top and 0.03 eV below the conduction-band bottom.", "Counting from the valence-band top, the study from r²SCAN's energies, in the same gap, has (+2/+1) at 3.71 eV; (+1/0) not settled. That study's energy at a charge of +1 isn't plain r²SCAN's, whose self-interaction tends to spread a carrier. The trapped electron's energy is taken from its orbital, as calculated in the same structure without that carrier.", "At a charge of +2, it has 6 O at 2.05 to 2.27 Å, where Ba had 12 O at 2.93 to 3.02 Å (of which 6 O are now 3.55 to 3.86 Å away), and lies 0.9 Å off the site. At a charge of +1, with one unpaired electron and 90% of the atoms' spin on one Zr, it has 6 O at 2.17 to 2.61 Å, where Ba had 12 O at 2.93 to 3.02 Å (of which 6 O are now 3.42 to 3.85 Å away), and lies 0.9 Å off the site. At a charge of 0, with two unpaired electrons and 76% of the atoms' spin on one Zr, it has 6 O at 2.23 to 2.58 Å, where Ba had 12 O at 2.93 to 3.02 Å (of which 6 O are now 3.53 to 3.90 Å away), and lies 1.0 Å off the site. At a charge of −1, with one unpaired electron and 80% of the atoms' spin on one Zr, it has 4 O at 2.27 Å, where Ba had 12 O at 2.93 to 3.02 Å (of which 8 O are now 3.14 to 4.04 Å away), and lies 1.2 Å off the site.", "With self-interaction taken out, the study in r²SCAN traps an electron 0.99 eV from the conduction-band bottom, at a charge of +1. Methods can differ by half an eV or more on such a carrier, even on one structure.", "HSE06 often makes so wide a gap too narrow, by a few tenths of an eV or, in the widest, by over 2 eV, so levels may lie further from one edge or both than is given, and one just inside the true gap may be missed.", "The remaining notes are on the crystal's structure and ground state.", "The crystal's structure is within 0.1 Å of space group Pm-3m."], "on_the_method": {"known_error": "This sort of defect wasn't checked systematically, but donors' levels deeper than 0.1 eV were 0.3 eV from measured ones on average, and anion vacancies' 0.5 eV."}}, "run_times": {"this_property": ["Our DFT code, r²SCAN single point, 2 runs (10 atoms): 6 s (4×4×4 k-mesh) and 10 s (7×7×7 k-mesh) on 4 vCPUs (AMD EPYC).", "Our DFT code, HSE06 single point (10 atoms, 50 k-points): 11 s on 16 vCPUs (AMD EPYC).", "Our DFT code, r²SCAN single point with band energies (10 atoms, 5×5×5 k-mesh, bands at 4 k-points): 7 s on 4 vCPUs (AMD EPYC).", "Our DFT code, r²SCAN DFPT Γ-point phonons, permittivity and Born charges with their ground state (10 atoms, 4×4×4 k-mesh, further k-points of its own for the field's response): 14 s on 16 vCPUs (AMD EPYC).", "pydefect, finite-size charge corrections, 28 runs: 2 to 3 s each on 4 vCPUs (AMD EPYC), summing to 69 s.", "Its runs, timed or not, include those on the perfect crystal, and the semilocal search for the defect's structures."]}}